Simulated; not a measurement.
{"formula": "Rb2AgRhCl6", "space_group": "Fm-3m", "property": "relaxed structure and formation energy", "method": {"name": "r²SCAN+rVV10", "program": "dft"}, "notes": ["A learned potential took the relaxation's first steps, and DFT finished it. No distortion of lower symmetry was looked for, except any that an order of spins or orbitals brings, so the crystal may be unstable against one.", "The hull is built from a list of measured and predicted phases of these elements, in the same method. Most of those were relaxed by a learned potential and then loosely by DFT, which in a few left the potential's cell as it was.", "In our tests the cohesive energies of 22 transition metals missed by 0.4 eV per atom on average, and a compound carries its elements' errors in proportion.", "The formation energy is relative to bcc Rb, fcc Ag, fcc Rh and Cl₂ molecules.", "r²SCAN+rVV10 puts Cu's and Ag's filled d levels too high, so such a compound's gap is typically 1 to 2 eV too narrow, and can close."], "structure": {"cell": {"a": 9.968}, "sites": [["Rb", "8c", 0.25, 0.25, 0.25], ["Ag", "4a", 0, 0, 0], ["Rh", "4b", 0.5, 0.5, 0.5], ["Cl", "24e", 0.2632, 0, 0]], "relaxed_in": "r²SCAN+rVV10", "before_relaxation": {"source": "a calculated one from the Open Quantum Materials Database", "space_group": "Fm-3m", "cell": {"a": 10.126}, "sites": [["Rb", "8c", 0.25, 0.25, 0.25], ["Ag", "4a", 0, 0, 0], ["Rh", "4b", 0.5, 0.5, 0.5], ["Cl", "24e", 0.2649, 0, 0]]}}, "values": {"formation_energy_eV_per_atom": -1.476, "energy_above_hull_meV_per_atom": 0, "cohesive_energy_eV_per_atom": 3.33, "band_gap_eV": 1.03, "gap_is_direct": true, "least_direct_gap_eV": 1.03, "density_g_per_cm3": 3.99, "volume_Å3_per_atom": 24.76, "magnetic_order": "none", "dimensions_of_bonding": 3, "is_polar": false, "nearest_neighbours_Å": {"Rh–Cl": 2.36, "Ag–Cl": 2.62, "Rb–Cl": 3.53}, "neighbours": {"Rb": "12 Cl at 3.53 Å [RbCl₁₂ cuboctahedron]", "Ag": "6 Cl at 2.62 Å [AgCl₆ octahedron]", "Rh": "6 Cl at 2.36 Å [RhCl₆ octahedron]", "Cl": "1 Rh at 2.36 Å, 1 Ag at 2.62 Å (Rh–Cl–Ag 180°) and 4 Rb at 3.53 Å"}, "lowest_mixture_of_other_formulas": [{"formula": "Rb3Rh2Cl9", "space_group": "P6_3/mmc", "share_of_atoms": 0.467, "formation_energy_eV_per_atom": -1.576, "structure_is_by_analogy": true}, {"formula": "Rb3RhCl6", "space_group": "P2_1/c", "share_of_atoms": 0.333, "formation_energy_eV_per_atom": -1.797, "structure_is_by_analogy": true}, {"formula": "AgCl", "space_group": "Fm-3m", "share_of_atoms": 0.2, "formation_energy_eV_per_atom": -0.673, "structure_is_from": "the Materials Project"}], "energy_above_that_mixture_meV_per_atom": -7}, "notes_on_the_results": {"notes": ["Through its 6 Cl, Ag shares corners with 6 Rh. Through its 6 Cl, Rh shares corners with 6 Ag. That count leaves out Rb.", "Another structure of this formula, one built by analogy with a form of Rb₂LiRhCl₆, in space group P-3m1, lies 21 meV per atom above the crystal.", "The relaxed crystal is itself among the listed phases, one from our own calculations.", "No moments survive from a start with parallel spins.", "The band gap is direct, at X."], "on_the_method": {"known_error": "On compounds with a large volume per atom in our tests, it missed measured formation enthalpies by 0.06 eV per atom and volumes by 1.7% on average. Its competing phases and elements may have used any of our builds. Put on one zero, their energies agreed within 0.13 meV per atom in nine of ten, but about one magnetic run in fifty ended in another state."}}, "run_times": {"relaxation_and_ground_state": ["The learned potential PET-MAD, first guess at the structure, which DFT may not use (10 atoms): 25 s on 4 vCPUs (Intel Xeon).", "r²SCAN+rVV10 single point, 2 runs (10 atoms): 12 s (4×4×4 k-mesh, spin-polarised) and 13 s (6×6×6 k-mesh) on 4 vCPUs (Intel Xeon).", "r²SCAN+rVV10 relaxation (10 atoms, 4×4×4 k-mesh, 5 steps): 9 s on 4 vCPUs (Intel Xeon).", "r²SCAN+rVV10 single point with band energies, 2 runs (10 atoms, 4×4×4 k-mesh): 6 s (bands at 3 k-points) and 15 s (bands at 20 k-points) on 4 vCPUs (Intel Xeon).", "Together these used 5.3 vCPU-minutes."]}}